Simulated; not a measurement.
{"formula": "K2(OH)Br", "space_group": "P2_1/m", "property": "point defect", "of": {"defect": "F on O's site"}, "method": {"name": "HSE06 supercell at one k-point, with the atoms held where r²SCAN left them after a search in PBEsol, and corrected for its size", "program": "VASP 6.6.1, with our DFT code for the band gap and the permittivities, and pydefect 0.10.1 for the correction"}, "notes": ["Charges from +1 to −1 were calculated, in a supercell of 50 atoms whose images lie 10.0 Å apart. There, at one mean-value k-point, away from Γ, VASP relaxed twelve defect structures with PBEsol, and then, with r²SCAN, the best at each charge that the defect held. A relaxation stops, often at its first step in the second functional, once it is predicted to gain under 4 meV more in the first or 8 meV in the second, and that gain is counted. One that runs out of steps may have up to 50 meV left. The size correction (after Kumagai and Oba) uses a static permittivity of 5.4 to 6.2 by axis.", "Only the nearest neighbours are listed, so longer bonds may be left out.", "The remaining notes are on the crystal's structure and ground state.", "The gap in r²SCAN is typically 20 to 30% too narrow, by our tests."], "caution": "Some of these results are doubtful; see the notes after them.", "values": {"host_band_gap_eV": 5.17, "stable_charges": [1, -1], "transition_levels": [{"charges": "+1/-1", "above_valence_band_eV": 3.84, "below_conduction_band_eV": 1.33}]}, "structure": {"cell": {"a": 6.71, "b": 4.248, "c": 8.47, "beta": 108.15}, "sites": [["K", "2e", 0.205, 0.25, 0.3818], ["K", "2e", 0.2098, 0.25, 0.966], ["O", "2e", 0.8135, 0.25, 0.8281], ["H", "2e", 0.6622, 0.25, 0.7887], ["Br", "2e", 0.6784, 0.25, 0.3]], "relaxed_in": "r²SCAN", "starting_structure": "a calculated one from the Materials Project"}, "ground_state": {"method": "r²SCAN", "program": "our DFT code", "energy_above_hull_meV_per_atom": 3, "magnetic_order": "none"}, "notes_on_the_results": {"notes": ["VASP then ran HSE06 on three of the defect's structures and on the perfect cell, with the atoms held. Those are the states that were stable in r²SCAN or might become so, and the hybrid hasn't tested any other charge. The valence-band top is the perfect cell's highest level, moved by r²SCAN's step from its k-point to the true top, and the gap of 5.2 eV is HSE06's by our DFT code.", "As the Fermi level rises through the gap, the defect's charge goes from +1 to −1. (+1/−1) lies 3.84 eV above the valence-band top and 1.33 eV below the conduction-band bottom. It takes more than one electron at once (negative U), and there the charge 0 lies 0.40 eV higher.", "Counting from the valence-band top, the study from r²SCAN's energies, in the same gap, has (+1/−1) at 3.69 eV.", "At a charge of +1, it has 1 H at 1.00 Å, where O had 1 H at 0.96 Å, and lies 0.4 Å off the site. At a charge of −1, it has 4 K at 2.44 to 2.64 Å and 1 H at 2.87 Å, where O had 1 H at 0.96 Å and 2 K at 2.55 to 2.78 Å, and lies 1.0 Å off the site, and one H atom has moved 1.3 Å away from the defect's site.", "HSE06 often makes so wide a gap too narrow, by a few tenths of an eV or, in the widest, by over 2 eV, so levels may lie further from one edge or both than is given, and one just inside the true gap may be missed."], "on_the_method": {"known_error": "Twenty donors' levels were 0.13 eV from measured ones on average, but the eight deeper than 0.1 eV were 0.3 off and the worst 1.2."}}, "run_times": {"this_property": ["Our DFT code, r²SCAN single point (10 atoms, 36 k-points): 10 s on 4 vCPUs (Intel Xeon).", "Our DFT code, HSE06 single point with band energies (10 atoms, 30 k-points, bands at 3 k-points): 43 s on 16 vCPUs (Intel Xeon).", "Our DFT code, r²SCAN single point with band energies (10 atoms, 96 k-points, bands at 4 k-points): 13 s on 4 vCPUs (Intel Xeon).", "Our DFT code, r²SCAN DFPT Γ-point phonons, permittivity and Born charges with their ground state (10 atoms, 36 k-points, further k-points of its own for the field's response): 19 s on 16 vCPUs (AMD EPYC).", "pydefect, finite-size charge corrections, 12 runs: 1 to 4 s each on 4 vCPUs, summing to 29 s.", "Its runs, timed or not, include those on the perfect crystal, and the semilocal search for the defect's structures."]}}